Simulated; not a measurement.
{"material": "amorphous SiO₂/largely crystalline HfO₂ with an oxide layer of 50% Ac and 50% Ce, at 3.6×10¹⁴ cations/cm²", "family": "thinner and thicker dipole layers between amorphous silica and largely crystalline hafnia", "design": {"dopant": "Ce", "codopant": "Ac", "share": 50, "cations": 4}, "added_cations_1e14_per_cm2": {"Ac": 1.81, "Ce": 1.81}, "method": "Learned potentials made this structure. NEP89 quenched the two films, and PET-MAD relaxed them, and then, with every mass set to 25 u, melted the middle of the stack at 5000 K, held it at 3200 K for 4.5 ps, cooled it to 1400 K in 9 ps and then to 100 K, and relaxed it. r²SCAN at 500 eV (PAW, Γ point, dipole correction) then relaxed it for up to 12 steps, towards 0.12 eV/Å. Atoms tagged 0 stayed where the potentials put them, and those tagged 2 moved as one body. The undoped stacks' and crystalline oxides' values were calculated beforehand in the DFT code, with the same PAW files. A threshold shift is the vacuum step of a blank, which is the same stack with a layer of HfO₂, less this stack's. The blank's layer has as many cations as this one. What HSE06 adds to the blank is taken from a blank with eight. No cell was tested for whether bonds still join the silica to the hafnia.", "check_against_measurements": "At this dose the method failed its check. With La, Al and Y, mean shifts from the blank were 0.165 V off, where predicting no shift gives 0.166, though the three came out in the measured order. From the stack with no layer, which wasn't the check's zero, they were 0.05 V off. The measured values were interpolated or scaled from other doses, and the other elements and quantities are unchecked at this one. No measured shift was compared for Ac. No measured shift was compared for Ce.", "limits": "There is no silicon channel, gate metal or fixed charge, and the layer was put at the interface by hand. The potentials have no explicit long-range electrostatics. PET-MAD's energies favour large dipoles more than r²SCAN's do, so it probably exaggerates differences between layers. The slab's free faces can set its gap. The melt's height is fixed by an assumed volume for each oxide, which the added thickness mostly repeats.", "note": "This is one small glass. Its step scatters from glass to glass by 0.6 to 1.2 V, depending on the layer, so only the mean of many is a prediction. A state's shares are as the DFT code divides it among the atoms, and another division would give other shares.", "zero_of_the_shifts": "The blank only adds HfO₂ to HfO₂, which should shift nothing, yet its vacuum step lies 0.21 ± 0.05 V from that of the stack with no layer, for an unknown cause. So the zero of these shifts is unsure by about that much, and those from the blank were mostly more negative than the measured ones.", "threshold_shift_of_all_cells_V": {"mean": -0.385, "standard_error": 0.079, "cells": 124, "mean_from_the_stack_with_no_layer": -0.179}, "r2SCAN": {"vacuum_step_hafnia_less_silica_eV": -0.908, "slab_gap_eV": 1.456, "highest_filled_state_shares": {"Si": 0.01, "O": 0.95, "Hf": 0.03, "Ce": 0.0, "Ac": 0.0}, "lowest_empty_state_shares": {"Si": 0.0, "O": 0.05, "Hf": 0.0, "Ce": 0.95, "Ac": 0.0}, "threshold_shift_V": -0.448, "largest_force_left_eV_per_angstrom": 0.078, "dopants": {"Ac": {"effective_coordination_number": 4.72, "oxygen_bond_angstrom": 2.468, "share_of_its_oxygens_on_Si": 0.62, "share_of_its_oxygens_on_Hf": 0.5}, "Ce": {"effective_coordination_number": 6.49, "oxygen_bond_angstrom": 2.306, "share_of_its_oxygens_on_Si": 0.31, "share_of_its_oxygens_on_Hf": 0.69}}, "Si_O_Si_bridges": 42, "oxygens_on_one_Si": 13, "O_O_bonds": 0}, "structure_from_the_learned_potentials": {"cell_angstrom": [10.5, 10.5, 28.0], "elements": "Si Si O O O O Si Si O Si Si Si O O Si O O O O O Si Si Si O Si Si O O Si Si O Si O O O O O Si Si O O O O O O O O O O O Si O Si O O O Si O O O Si O O O O O O O O Si Si O O O O O O O O Hf Hf O Hf Hf O O Hf O O Hf Hf O O O Hf O O O O O O O Hf O O Hf Hf Hf Hf O O Hf Hf O O O Hf Hf O O O O O O Hf O O Hf Hf O O O O Hf O O Hf O O O Hf O Hf O O Ce O O O O Ac Ce O O Ac", "tags": "01010001011101111101010101100000111011110001101110110101101000011001101012222211222222211221121212121111111222211221222111212212121221111122111111111111111", "positions_angstrom": [[0.085, 1.847, 6.25], [1.022, 8.078, 9.24], [5.733, 1.923, 8.913], [1.825, 2.65, 11.135], [9.48, 2.924, 5.619], [9.494, 8.159, 6.19], [8.336, 3.964, 6.246], [10.115, 9.622, 11.236], [6.788, 7.422, 5.961], [2.859, 4.024, 11.142], [6.86, 2.334, 9.991], [3.172, 0.568, 15.202], [6.843, 3.628, 5.672], [4.988, 8.105, 14.848], [4.403, 6.66, 10.843], [2.509, 7.212, 14.002], [5.767, 5.945, 10.376], [10.351, 0.728, 11.155], [8.656, 5.58, 6.142], [7.662, 9.621, 14.66], [0.212, 9.227, 6.542], [0.26, 2.352, 11.263], [4.4, 2.756, 8.518], [10.158, 2.908, 12.695], [8.275, 7.118, 6.622], [8.845, 7.364, 9.681], [0.979, 8.839, 10.711], [4.267, 8.167, 5.179], [3.259, 9.254, 5.929], [3.869, 7.798, 8.298], [1.657, 8.867, 5.818], [5.261, 3.991, 5.933], [4.096, 3.694, 12.226], [8.923, 8.871, 10.336], [9.735, 9.077, 12.76], [4.216, 2.88, 5.308], [3.167, 5.651, 10.653], [5.623, 3.239, 12.553], [7.035, 5.201, 10.93], [3.658, 3.4, 9.764], [1.594, 2.156, 5.701], [10.28, 0.24, 6.054], [2.362, 7.375, 8.726], [4.476, 7.927, 9.793], [0.591, 6.252, 15.295], [8.092, 7.309, 8.243], [8.232, 1.662, 9.425], [1.762, 4.743, 12.395], [7.259, 3.919, 10.019], [3.715, 9.208, 7.5], [9.655, 2.354, 14.161], [4.584, 7.155, 12.373], [5.203, 6.975, 5.858], [8.191, 2.894, 14.472], [8.313, 3.641, 7.827], [9.69, 0.753, 14.093], [9.209, 9.737, 14.234], [0.012, 2.103, 7.852], [10.393, 6.901, 9.436], [4.516, 6.73, 7.298], [3.172, 1.799, 5.978], [5.078, 5.465, 5.233], [3.427, 1.845, 7.589], [8.296, 6.275, 10.824], [10.054, 3.266, 10.082], [3.462, 0.288, 5.422], [4.916, 3.97, 7.545], [5.548, 3.035, 14.13], [6.268, 2.128, 11.52], [9.313, 2.744, 8.72], [4.133, 7.089, 13.932], [0.502, 9.185, 8.16], [0.793, 2.295, 18.484], [4.441, 4.276, 21.008], [1.964, 2.521, 22.766], [4.774, 6.026, 22.82], [10.023, 2.518, 22.82], [1.965, 6.023, 22.766], [0.284, 4.671, 17.651], [9.487, 6.094, 16.629], [3.331, 9.523, 21.293], [7.213, 9.524, 22.764], [5.918, 7.772, 22.394], [0.667, 4.268, 22.395], [4.441, 0.774, 21.009], [1.913, 7.773, 20.807], [0.666, 7.769, 22.394], [2.938, 7.662, 16.979], [8.485, 7.882, 17.152], [0.669, 0.769, 22.396], [8.582, 9.522, 21.293], [8.691, 5.833, 14.692], [5.733, 3.877, 16.923], [9.693, 0.77, 21.008], [5.98, 9.567, 15.769], [7.164, 7.769, 20.807], [8.987, 0.817, 17.311], [1.964, 9.521, 22.766], [3.149, 9.534, 19.185], [7.215, 6.024, 22.767], [5.686, 5.971, 19.012], [4.764, 0.358, 15.001], [7.014, 4.392, 18.606], [2.426, 9.721, 14.783], [8.399, 4.233, 16.959], [1.89, 7.973, 18.745], [1.938, 4.153, 18.64], [3.33, 6.025, 21.293], [5.916, 0.772, 22.395], [4.773, 9.522, 22.82], [7.211, 2.521, 22.765], [1.544, 8.193, 15.622], [9.775, 9.394, 17.617], [10.024, 6.02, 22.818], [1.913, 4.272, 20.81], [2.628, 1.771, 14.333], [8.58, 2.519, 21.294], [8.581, 6.02, 21.292], [4.771, 2.525, 22.821], [1.245, 9.832, 17.092], [3.22, 2.414, 19.141], [0.422, 9.568, 19.289], [9.691, 4.268, 21.009], [8.479, 2.68, 19.068], [3.331, 2.524, 21.293], [7.163, 0.771, 20.808], [3.205, 4.046, 17.094], [5.916, 4.273, 22.396], [9.787, 2.781, 17.287], [7.161, 4.274, 20.81], [8.366, 5.954, 19.11], [1.914, 0.774, 20.808], [9.692, 7.771, 21.006], [7.118, 7.574, 18.626], [5.971, 2.548, 19.055], [6.008, 0.706, 17.27], [7.357, 0.972, 18.701], [5.694, 8.438, 17.498], [4.442, 7.774, 21.006], [10.023, 9.52, 22.82], [1.909, 0.559, 18.609], [2.738, 6.042, 19.087], [4.615, 2.345, 17.594], [8.094, 9.524, 19.092], [3.119, 1.052, 16.849], [6.952, 4.552, 15.018], [10.084, 8.944, 15.342], [4.533, 5.668, 14.708], [0.356, 7.473, 17.544], [0.101, 2.884, 15.389], [0.062, 6.186, 13.004], [4.636, 6.264, 17.098], [6.683, 4.596, 12.418], [6.793, 6.117, 16.805], [2.643, 3.964, 14.557]]}, "structure_after_r2SCAN": {"cell_angstrom": [10.5, 10.5, 28.0], "elements": "Si Si O O O O Si Si O Si Si Si O O Si O O O O O Si Si Si O Si Si O O Si Si O Si O O O O O Si Si O O O O O O O O O O O Si O Si O O O Si O O O Si O O O O O O O O Si Si O O O O O O O O Hf Hf O Hf Hf O O Hf O O Hf Hf O O O Hf O O O O O O O Hf O O Hf Hf Hf Hf O O Hf Hf O O O Hf Hf O O O O O O Hf O O Hf Hf O O O O Hf O O Hf O O O Hf O Hf O O Ce O O O O Ac Ce O O Ac", "tags": "01010001011101111101010101100000111011110001101110110101101000011001101012222211222222211221121212121111111222211221222111212212121221111122111111111111111", "positions_angstrom": [[0.085, 1.847, 6.25], [1.036, 8.076, 9.211], [5.733, 1.923, 8.913], [1.934, 2.618, 11.056], [9.48, 2.924, 5.619], [9.494, 8.159, 6.19], [8.336, 3.964, 6.246], [10.224, 9.635, 11.147], [6.788, 7.422, 5.961], [2.979, 4.008, 11.158], [6.908, 2.278, 9.964], [3.751, 0.57, 14.99], [6.843, 3.628, 5.672], [5.651, 8.034, 14.677], [4.616, 6.612, 10.757], [3.155, 7.122, 13.896], [5.864, 5.805, 10.121], [10.434, 0.73, 11.033], [8.656, 5.58, 6.142], [8.228, 9.648, 14.651], [0.212, 9.227, 6.542], [0.372, 2.344, 11.165], [4.4, 2.756, 8.518], [10.254, 2.908, 12.575], [8.275, 7.118, 6.622], [8.872, 7.376, 9.661], [1.082, 8.841, 10.655], [4.267, 8.167, 5.179], [3.259, 9.254, 5.929], [3.869, 7.798, 8.298], [1.657, 8.867, 5.818], [5.261, 3.991, 5.933], [4.256, 3.671, 12.212], [8.995, 8.886, 10.299], [9.98, 9.035, 12.663], [4.216, 2.88, 5.308], [3.314, 5.682, 10.725], [5.775, 3.201, 12.533], [7.118, 5.158, 10.834], [3.718, 3.46, 9.748], [1.594, 2.156, 5.701], [10.28, 0.24, 6.054], [2.362, 7.375, 8.726], [4.56, 7.91, 9.753], [1.082, 6.261, 15.037], [8.092, 7.309, 8.243], [8.268, 1.602, 9.369], [1.91, 4.663, 12.358], [7.405, 3.832, 10.012], [3.715, 9.208, 7.5], [10.032, 2.283, 14.064], [5.138, 7.056, 12.231], [5.203, 6.975, 5.858], [8.555, 2.625, 14.546], [8.313, 3.641, 7.827], [10.293, 0.706, 13.945], [9.742, 9.727, 14.158], [0.012, 2.103, 7.852], [10.418, 6.895, 9.426], [4.516, 6.73, 7.298], [3.172, 1.799, 5.978], [5.078, 5.465, 5.233], [3.427, 1.845, 7.589], [8.335, 6.279, 10.785], [10.112, 3.275, 10.036], [3.462, 0.288, 5.422], [4.916, 3.97, 7.545], [5.87, 2.995, 14.1], [6.357, 2.066, 11.496], [9.313, 2.744, 8.72], [4.766, 7.009, 13.813], [0.502, 9.185, 8.16], [1.506, 2.224, 18.273], [5.204, 4.192, 20.79], [2.727, 2.436, 22.548], [5.536, 5.941, 22.602], [10.786, 2.434, 22.603], [2.727, 5.939, 22.549], [1.016, 4.59, 17.386], [10.094, 6.015, 16.451], [4.093, 9.438, 21.075], [7.976, 9.44, 22.547], [6.681, 7.687, 22.177], [1.43, 4.184, 22.178], [5.204, 0.689, 20.791], [2.676, 7.689, 20.589], [1.429, 7.685, 22.176], [3.568, 7.566, 16.74], [9.134, 7.817, 16.935], [1.432, 0.684, 22.178], [9.344, 9.437, 21.075], [9.181, 5.692, 14.514], [6.395, 3.836, 16.8], [10.456, 0.686, 20.79], [6.524, 9.539, 15.643], [7.926, 7.685, 20.59], [9.674, 0.748, 17.118], [2.727, 9.437, 22.548], [3.854, 9.443, 18.968], [7.978, 5.94, 22.549], [6.398, 5.9, 18.872], [5.339, 0.294, 14.776], [7.702, 4.323, 18.429], [2.989, 9.725, 14.553], [9.062, 4.162, 16.809], [2.553, 7.909, 18.527], [2.631, 4.068, 18.445], [4.093, 5.941, 21.075], [6.679, 0.687, 22.177], [5.535, 9.438, 22.602], [7.974, 2.437, 22.547], [2.173, 8.153, 15.393], [10.444, 9.307, 17.422], [10.787, 5.935, 22.6], [2.676, 4.188, 20.592], [3.169, 1.846, 14.272], [9.343, 2.435, 21.076], [9.344, 5.936, 21.075], [5.533, 2.441, 22.603], [1.948, 9.704, 16.923], [3.941, 2.333, 18.94], [1.114, 9.494, 19.097], [10.454, 4.183, 20.791], [9.193, 2.593, 18.88], [4.093, 2.44, 21.075], [7.926, 0.687, 20.591], [3.891, 3.969, 16.928], [6.678, 4.189, 22.178], [10.452, 2.72, 17.134], [7.924, 4.189, 20.592], [9.099, 5.888, 18.881], [2.676, 0.69, 20.59], [10.454, 7.686, 20.788], [7.8, 7.502, 18.428], [6.68, 2.457, 18.85], [6.654, 0.62, 17.098], [8.054, 0.893, 18.489], [6.319, 8.351, 17.373], [5.205, 7.69, 20.788], [10.786, 9.435, 22.602], [2.615, 0.473, 18.406], [3.457, 5.968, 18.861], [5.295, 2.267, 17.387], [8.795, 9.442, 18.881], [3.791, 0.953, 16.677], [7.439, 4.431, 14.879], [10.7, 8.929, 15.18], [5.129, 5.608, 14.628], [0.993, 7.386, 17.36], [0.567, 2.873, 15.179], [0.275, 6.218, 12.772], [5.281, 6.221, 16.968], [6.808, 4.577, 12.337], [7.451, 6.056, 16.647], [2.953, 4.091, 14.546]]}, "run_times": ["melt and quench of 2 cells with the learned potential PET-MAD, 64 runs (155 atoms): 1,849 to 4,348 s each on 4 vCPUs (AMD EPYC, Intel Xeon).", "r²SCAN relaxation, 128 runs (155 atoms): 403 to 8,822 s each on 16 vCPUs (AMD EPYC, Intel Xeon).", "HSE06 single point, 4 runs (155 atoms): 722 to 1,228 s each on 16 vCPUs (AMD EPYC, Intel Xeon)."]}